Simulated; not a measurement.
{"formula": "BaEuAu2", "space_group": "Pmn2_1", "property": "electric field gradients and quadrupole couplings", "method": {"name": "r²SCAN", "program": "dft", "known_error": "These runs use the DFT code's usual PAW data, as the ground state did."}, "notes": ["The gradients are for atoms at rest. Vzz is the tensor's principal value of largest size. A coupling is the size of eQVzz/h, for the isotope's tabulated quadrupole moment Q (Stone, IAEA, INDC(NDS)-0833, 2021). A site's number counts its element's sites in the structure's order.", "Spin–orbit coupling is left out, which can move the gradients at and beside Eu and Au. In our tests it moved some heavy elements' by next to nothing, and Bi's in Bi₂Se₃ by over half.", "We haven't compared a gradient at Eu with measurement, so the known error doesn't cover it.", "The gradients are those of the magnetic state, whose order, uneven filling of the orbitals or slight distortion can give a site a gradient or an asymmetry that the structure's symmetry forbids. Where it makes a site's atoms differ, the largest is given. An NQR line leaves out the hyperfine field of that order, which would split it.", "The remaining notes are on the crystal's structure and ground state.", "r²SCAN puts Eu's filled 4f levels too high, which narrows the gap of a compound of divalent Eu or closes it, and its volume can be 5% too small.", "r²SCAN can choose the wrong magnetic order in a metal."], "caution": "Some of these results are doubtful; see the notes after them.", "structure": {"cell": {"a": 4.851, "b": 8.064, "c": 6.168}, "sites": [["Ba", "2a", 0, 0.0698, 0], ["Eu", "2a", 0, 0.564, 0.2186], ["Au", "2a", 0, 0.2357, 0.5019], ["Au", "2a", 0, 0.6865, 0.7188]], "relaxed_in": "r²SCAN", "starting_structure": "a calculated one from the Open Quantum Materials Database"}, "values": {"sites": {"Ba": {"Vzz_1e21_V_per_m2": -6.8, "asymmetry": 0.71, "isotope": "137Ba", "quadrupole_coupling_size_MHz": 38.8, "highest_NQR_line_MHz": 21.0}, "Eu": {"Vzz_1e21_V_per_m2": 7.34, "asymmetry": 0.48, "isotope": "151Eu", "quadrupole_coupling_size_MHz": 160, "highest_NQR_line_MHz": 46.2}, "Au1": {"Vzz_1e21_V_per_m2": -12.5, "asymmetry": 0.76, "Vzz_axis": "along a", "isotope": "197Au", "quadrupole_coupling_size_MHz": 165, "highest_NQR_line_MHz": 90.2}, "Au2": {"Vzz_1e21_V_per_m2": 11.1, "asymmetry": 0.25, "Vzz_axis": "at 89° to its shortest bond (to Au)", "isotope": "197Au", "quadrupole_coupling_size_MHz": 146, "highest_NQR_line_MHz": 73.9}}}, "ground_state": {"method": "r²SCAN", "program": "dft", "energy_above_hull_meV_per_atom": 14, "magnetic_order": "antiferromagnetic", "kind_of_order_is_decided_in_this_method": false}, "notes_on_the_results": {"notes": ["By Löwdin's projections in the DFT code, Au1's d orbitals hold 9.68 electrons, and dxy + dx²−y² − (dxz + dyz)/2 − dz² is 0.00, with z along the axis of Vzz; Au2's d orbitals hold 9.68 electrons, and dxy + dx²−y² − (dxz + dyz)/2 − dz² is −0.01, with z along the axis of Vzz. These counts move charge from anions to cations, so they compare only between sites with like neighbours, and to about 0.03 electron. A positive imbalance makes Vzz more positive, but uneven p orbitals, which aren't counted, often outweigh it.", "The gradient at Au1 and Au2 is less sure than the known error says. Those of linear gold(I) were 11 to 38% too small, and those of square-planar gold(III) up to 1.9 mm/s off, most of all where the measured one is near zero.", "At Ba and Eu, a coarser mesh of k-points may change the gradient by up to a quarter, or by 0.04 × 10²¹ V/m² where it is small.", "The remaining notes are on the crystal's structure and ground state.", "The magnetic order is undecided, since the lowest states are too close to rank with confidence.", "Spin–orbit coupling takes the ground state's density of states at the Fermi level from 0.66 to 0.81 per eV per atom."]}, "run_times": {"this_property": ["r²SCAN single point with electric field gradients (16 atoms, 384 k-points, spin-polarised): 6.3 min on 16 vCPUs (Intel Xeon).", "r²SCAN single point with electric field gradients on a coarser k-mesh as a check (16 atoms, 210 k-points, spin-polarised): 4.1 min on 16 vCPUs (Intel Xeon).", "r²SCAN single point (16 atoms, 192 k-points, spin-polarised): 1.8 min on 16 vCPUs (Intel Xeon).", "Together these used 3.3 vCPU-hours."]}}